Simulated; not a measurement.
{"formula": "TiCr2Co9", "space_group": "R3m", "property": "orbital make-up of the electronic states", "method": {"name": "r²SCAN, with Löwdin's projections of the states", "program": "our DFT code", "known_error": "In our tests on 61 crystals, our DFT code and VASP agreed within 0.05 eV on a centre and 1 point on a share nine times in ten, but another choice of orbitals often changes a share by 10 to 60% of itself, and typically moves a centre by 0.1 eV, or by 0.3 for an early metal's d and 0.7 for a metal's p."}, "notes": ["Our DFT code projects the states on free atoms' orbitals, made orthogonal by Löwdin's method, and our own script averages over energy, so counts and shares are approximate.", "A shell's centre is the mean energy of the middle 80% of its filled states, over all its element's atoms, and its marks are the means around their 10% and 90% points. Its count includes its share of the bonds, so a formally empty shell has one too.", "Energies are from the Fermi level, and states are counted down to −12 eV, or −17 for Ti 3d and Cr 3d. A shell may have gaps between its marks, so its centre is a mean and needn't be a level. Weight in a distant band can pull a mark far out, and the centre too.", "Densities of states are of both spins, and are converged to about 5%, except beside narrow peaks and in dips. Those at the Fermi level are averaged over about 0.1 eV, so beside a steep edge they take in its tail.", "The rest of the states lies in shells that aren't named, such as most elements' outer s, or in no orbital, as between the atoms. Most metals' empty p shells aren't projected on, so their neighbours' counts and shares take in part of that weight.", "The remaining notes are on the crystal's structure and ground state.", "r²SCAN puts the magnetic metals Cr, Fe and Co too low in energy beside many of their compounds, so one that has been made can seem unstable, most of all where that element is among its competing phases.", "r²SCAN can give a metal moments that are too large, or that the real one lacks, and can choose the wrong order."], "structure": {"cell": {"a": 5.027, "c": 18.391}, "sites": [["Ti", "3a", 0, 0, 0], ["Cr", "3a", 0, 0, 0.2222], ["Cr", "3a", 0, 0, 0.4392], ["Co", "9b", 0.1622, 0.8378, 0.5523], ["Co", "9b", 0.1612, 0.8388, 0.7774], ["Co", "9b", 0.1706, 0.8294, 0.332]], "relaxed_in": "r²SCAN", "starting_structure": "a calculated one, made by putting other elements into a structure from the Materials Project or the Crystallography Open Database and relaxing it with the learned potential PET-OMat"}, "values": {"filled_shells": {"Ti 3d": {"electrons_per_atom": 3.0, "centre_eV": -2.65, "lower_mark_eV": -4.8, "upper_mark_eV": -0.6}, "Cr 3d": {"electrons_per_atom": 5.0, "centre_eV": -2.82, "lower_mark_eV": -4.8, "upper_mark_eV": -0.8}, "Co 3d": {"electrons_per_atom": 7.8, "centre_eV": -2.51, "lower_mark_eV": -4.4, "upper_mark_eV": -0.8}}, "states_at_the_fermi_level_per_eV_per_atom": 0.78, "mean_states_per_eV_per_atom_in_ranges_from_the_fermi_level": {"−1.5 to 0 eV": 1.27, "−0.3 to 0 eV": 0.9, "0 to 0.3 eV": 0.68, "0 to 1.5 eV": 1.18}, "shares_at_the_fermi_level_percent": {"Co 3d": 76, "Cr 3d": 10, "Ti 3d": 4, "the rest": 10}, "states_at_the_fermi_level_per_eV_per_atom_of_its_element": {"Ti 3d": 0.39, "Cr 3d": 0.47, "Co 3d": 0.8}}, "ground_state": {"method": "r²SCAN", "program": "our DFT code", "energy_above_hull_meV_per_atom": 123, "magnetic_order": "ferrimagnetic"}, "notes_on_the_results": {"notes": ["Within 1.5 eV of the Fermi level the density of states, per eV and atom and averaged over about 0.1 eV, is highest (1.86) at −1.10 eV. Within 1.5 eV of the Fermi level it is lowest (0.67) at +0.20 eV."]}, "run_times": {"this_property": ["Our DFT code, r²SCAN single point with density of states (12 atoms, 9×9×9 k-mesh, 16×16×16 k-mesh for the density of states, spin-polarised): 2.9 min on 16 vCPUs (AMD EPYC)."]}}